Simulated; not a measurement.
{"formula": "La6As3TeS2", "space_group": "C2/m", "property": "plasma frequency and Fermi velocity", "method": {"name": "r²SCAN+rVV10", "program": "The DFT code and BoltzTraP2 26.3.1", "known_error": "In our tests on 28 metals, its plasma frequencies missed the measured ones by 13% in the median and were mostly too high, most of all in the magnets Fe and FeSn, at 1.7 and 2.6 times the measured."}, "notes": ["BoltzTraP2 interpolated the bands from 4057 irreducible k-points. The sums over the Fermi surface are at 300 K, without spin–orbit coupling. The plasma frequency is Drude's, unscreened. All electrons are taken to have one mean free path λ, which isn't calculated. Correlations that make electrons heavier are left out."], "values": {"plasma_frequency_eV": 3.68, "rms_fermi_velocity_1e5_m_per_s": 6.25, "resistivity_times_mean_free_path_1e-16_ohm_m2": 23.8, "lowest_plasma_frequency_eV": 3.48, "highest_plasma_frequency_eV": 4.01, "resistivity_times_mean_free_path_along_best_axis_1e-16_ohm_m2": 21.1, "resistivity_times_mean_free_path_along_worst_axis_1e-16_ohm_m2": 25.5}, "structure": {"cell": {"a": 18.861, "b": 4.328, "c": 8.684, "beta": 103.08}, "sites": [["La", "4i", 0.1672, 0, 0.083], ["La", "4i", 0.1734, 0, 0.5882], ["La", "4i", 0.4982, 0, 0.2324], ["As", "2a", 0, 0, 0], ["As", "4i", 0.3356, 0, 0.6681], ["Te", "2c", 0, 0, 0.5], ["S", "4i", 0.3313, 0, 0.1642]], "relaxed_in": "r²SCAN+rVV10", "starting_structure": "a calculated one from the Alexandria database"}, "ground_state": {"method": "r²SCAN+rVV10", "program": "dft", "energy_above_hull_meV_per_atom": 27, "magnetic_order": "none"}, "notes_on_the_results": {"notes": ["The plasma frequency is 4.01 eV along a, 3.52 along b and 3.48 normal to the ab plane, with a root mean square of 3.68. On their own k-mesh, these sums have 0.38 states per eV and atom at the Fermi level.", "The resistivity times λ is 21.1 × 10⁻¹⁶ Ω m² at 2° from a, 25.3 along b and 25.5 at 2° from the normal to the ab plane, with a harmonic mean of 23.8."]}, "run_times": {"this_property": ["r²SCAN+rVV10 single point with band energies, 11 runs (12 atoms, 162 k-points): from 16 s (bands at 69 k-points) to 79 s (bands at 1,352 k-points) on 16 vCPUs, summing to 8.9 min.", "BoltzTraP2, band interpolation and Boltzmann transport, 4 runs (12 atoms, 5 bands): from 5 s (69 irreducible k-points) to 10 s (1,171 irreducible k-points) on 4 vCPUs (AMD EPYC), summing to 26 s.", "BoltzTraP2, band interpolation and Boltzmann transport (12 atoms, 5 bands, 4,057 irreducible k-points): 34 s on 32 vCPUs (AMD EPYC).", "Together these used 2.7 vCPU-hours."]}}